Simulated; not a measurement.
{"material": "amorphous SiO₂/largely crystalline HfO₂ with an oxide layer of 75% Al and 25% Ca", "family": "dipole layers between amorphous silica and largely crystalline hafnia", "design": {"dopant": "Ca", "codopant": "Al", "share": 75}, "added_cations_1e14_per_cm2": {"Al": 5.44, "Ca": 1.81}, "method": "Learned potentials made this structure. NEP89 quenched the two films, and PET-MAD relaxed them, and then, with every mass set to 25 u, melted the middle of the stack at 5000 K, held it at 3200 K for 4.5 ps, cooled it to 1400 K in 9 ps and then to 100 K, and relaxed it. r²SCAN at 500 eV (PAW, Γ point, dipole correction) then relaxed it for up to 12 steps, towards 0.12 eV/Å. Atoms tagged 0 stayed where the potentials put them, and those tagged 2 moved as one body. The undoped stacks' and crystalline oxides' values were calculated beforehand in the DFT code, with the same PAW files. A threshold shift is the vacuum step of a blank, which is the same stack with a layer of HfO₂, less this stack's.", "check_against_measurements": "This method missed its check: for six elements, differences between mean shifts were 0.32 V off, where 0.25 was allowed and predicting no change gives 0.44. That supports a large change's direction, and not its size. The other quantities are unchecked. Measured with Al alone, in other stacks: +40 mV for each 10¹⁴/cm² (Suarez-Segovia et al., IEEE Electron Device Letters), and +0.12 V for 0.56 nm of its oxide (Zheng et al., IEEE Transactions on Electron Devices, 2022). No measured shift was compared for Ca.", "limits": "There is no silicon channel, gate metal or fixed charge, and the layer was put at the interface by hand. The potentials have no explicit long-range electrostatics. PET-MAD's energies favour large dipoles more than r²SCAN's do, so it probably exaggerates differences between layers. The slab's free faces can set its gap. The melt's height is fixed by an assumed volume for each oxide, which the added thickness mostly repeats.", "note": "This is one small glass. Its step scatters from glass to glass by 0.6 to 1.2 V, depending on the layer, so only the mean of many is a prediction. A state's shares are as the DFT code divides it among the atoms, and another division would give other shares.", "zero_of_the_shifts": "The blank only adds HfO₂ to HfO₂, which should shift nothing, yet its vacuum step lies 0.26 ± 0.05 V from that of the stack with no layer, for an unknown cause. So the zero of these shifts is unsure by about that much, and those from the blank were mostly more negative than the measured ones. This layer's mean shift is negative from the blank and positive from the stack with no layer, so the calculation doesn't show which way it moves a threshold.", "threshold_shift_of_all_cells_V": {"mean": -0.211, "standard_error": 0.076, "cells": 126, "mean_from_the_stack_with_no_layer": 0.06}, "r2SCAN": {"vacuum_step_hafnia_less_silica_eV": -0.12, "slab_gap_eV": 3.817, "highest_filled_state_shares": {"O": 0.95, "Si": 0.0, "Hf": 0.02, "Ca": 0.0, "Al": 0.03}, "lowest_empty_state_shares": {"O": 0.64, "Si": 0.32, "Hf": 0.0, "Ca": 0.03, "Al": 0.01}, "threshold_shift_V": -1.297, "largest_force_left_eV_per_angstrom": 0.088, "dopants": {"Al": {"effective_coordination_number": 4.15, "oxygen_bond_angstrom": 1.806, "share_of_its_oxygens_on_Si": 0.43, "share_of_its_oxygens_on_Hf": 0.52}, "Ca": {"effective_coordination_number": 4.74, "oxygen_bond_angstrom": 2.361, "share_of_its_oxygens_on_Si": 0.67, "share_of_its_oxygens_on_Hf": 0.22}}, "Si_O_Si_bridges": 43, "oxygens_on_one_Si": 10, "O_O_bonds": 0}, "structure_from_the_learned_potentials": {"cell_angstrom": [10.5, 10.5, 28.0], "elements": "O O O O O O Si O O O O O Si Si O O Si O O Si O O Si Si O O O Si O Si Si O O O O O Si O O O Si O O Si Si Si O Si Si Si Si Si O O Si Si O O O O O Si O O Si O O O O O O O Hf O Hf Hf O Hf Hf Hf O Hf O O O O O O O Hf Hf O Hf Hf O O O O Hf O O O Hf O O O O Hf O O O O O Hf O O O Hf Hf Hf O Hf O O O Hf Hf O O O O O O O O O O Hf Hf O O O Hf O Ca Al Al O O Al O O Al O O Ca Al O O O O Al O", "tags": "1101110100001111010000111111010101100110101000101111100111111001100000012111212122221221212121112122112121121112211121111222212211221222212111221111111111111111111", "positions_angstrom": [[7.015, 2.87, 11.576], [6.98, 9.607, 17.158], [5.738, 10.232, 6.123], [5.353, 2.492, 15.468], [6.321, 7.336, 14.428], [2.411, 1.855, 12.114], [6.43, 6.566, 7.352], [8.36, 5.182, 12.001], [1.25, 0.537, 7.236], [0.655, 1.933, 5.116], [3.642, 8.702, 6.561], [6.142, 5.999, 8.873], [3.155, 1.952, 13.622], [5.313, 7.373, 9.707], [10.037, 1.351, 8.901], [4.042, 8.929, 12.986], [0.728, 7.141, 7.752], [1.855, 1.797, 9.655], [9.621, 7.134, 5.206], [8.644, 1.46, 8.091], [10.139, 5.967, 7.51], [3.02, 0.403, 5.443], [5.394, 6.084, 14.087], [10.438, 10.335, 12.836], [5.577, 9.065, 9.655], [7.655, 0.246, 10.858], [5.996, 5.019, 13.013], [1.008, 6.675, 10.844], [0.461, 9.756, 5.011], [3.707, 7.53, 12.281], [0.999, 1.764, 8.273], [3.878, 6.436, 13.481], [2.16, 6.698, 7.1], [1.161, 7.172, 9.308], [5.445, 1.246, 10.048], [4.944, 6.432, 6.637], [1.363, 0.512, 5.62], [7.71, 2.294, 9.142], [7.573, 7.836, 11.642], [7.773, 0.113, 7.865], [4.658, 10.443, 9.49], [8.379, 9.39, 5.694], [7.793, 3.388, 14.009], [7.14, 9.61, 6.751], [4.124, 10.233, 6.501], [3.674, 7.267, 7.272], [4.342, 0.873, 13.509], [10.28, 2.947, 6.101], [8.815, 6.803, 12.16], [7.633, 9.482, 11.92], [2.16, 0.75, 10.928], [6.962, 1.674, 10.457], [1.164, 5.161, 11.374], [0.056, 8.493, 7.157], [9.87, 8.713, 5.704], [5.059, 9.952, 13.736], [0.895, 10.414, 11.472], [9.108, 9.509, 12.51], [2.147, 1.655, 14.861], [9.521, 6.925, 13.596], [9.913, 1.385, 13.008], [9.252, 5.818, 6.154], [8.962, 2.128, 6.639], [4.854, 7.061, 11.211], [7.264, 4.121, 12.627], [9.746, 4.379, 5.51], [3.961, 7.389, 8.867], [6.796, 8.162, 7.415], [7.65, 5.815, 6.559], [4.055, 0.388, 7.994], [0.745, 3.134, 7.416], [3.344, 10.28, 10.449], [5.206, 6.71, 21.459], [0.143, 3.524, 14.247], [5.078, 0.275, 17.228], [8.659, 5.666, 17.772], [5.205, 2.826, 22.932], [6.91, 8.358, 18.878], [3.455, 4.122, 22.562], [1.798, 0.442, 17.69], [1.706, 2.826, 22.935], [6.957, 9.373, 22.56], [10.456, 0.343, 21.174], [6.956, 2.872, 20.978], [10.187, 7.059, 17.558], [5.208, 8.078, 22.93], [5.205, 0.018, 22.984], [3.502, 1.584, 17.451], [3.454, 2.871, 20.978], [1.464, 5.944, 17.194], [3.456, 9.372, 22.56], [8.638, 9.485, 19.044], [6.953, 4.122, 22.562], [0.091, 3.2, 18.756], [5.228, 7.014, 19.281], [1.821, 4.285, 18.743], [3.456, 0.344, 21.171], [6.797, 1.614, 17.391], [8.704, 6.708, 21.46], [10.459, 8.123, 20.974], [1.653, 7.034, 19.199], [0.612, 2.124, 17.03], [10.456, 9.37, 22.561], [1.694, 1.744, 19.33], [3.457, 5.595, 21.173], [2.178, 4.458, 15.793], [4.107, 4.03, 17.243], [1.705, 6.708, 21.458], [8.868, 1.689, 19.002], [1.006, 6.999, 15.456], [8.577, 1.727, 15.718], [8.706, 8.077, 22.931], [8.705, 0.019, 22.989], [6.948, 3.019, 18.902], [5.434, 4.36, 19.186], [3.47, 6.728, 17.394], [10.457, 2.87, 20.98], [8.637, 0.35, 17.403], [10.459, 8.498, 18.906], [3.554, 3.048, 18.875], [10.28, 4.591, 17.17], [5.207, 1.459, 21.46], [3.457, 8.121, 20.976], [1.705, 5.268, 22.985], [5.205, 5.268, 22.987], [5.22, 5.662, 17.616], [1.706, 1.458, 21.462], [8.707, 2.827, 22.935], [6.915, 7.015, 17.179], [5.065, 5.311, 15.458], [8.702, 5.268, 22.988], [6.954, 5.594, 21.173], [3.287, 9.602, 17.17], [6.959, 8.123, 20.975], [1.705, 8.076, 22.929], [6.958, 0.346, 21.172], [1.707, 0.018, 22.988], [3.4, 8.271, 18.789], [10.455, 4.122, 22.564], [5.157, 9.524, 18.858], [8.722, 4.236, 19.169], [8.476, 6.924, 19.37], [8.708, 1.46, 21.463], [10.453, 5.594, 21.174], [0.437, 3.174, 11.774], [7.003, 8.392, 15.706], [7.008, 2.752, 15.874], [5.446, 9.721, 15.311], [6.467, 9.904, 12.942], [4.098, 3.772, 15.476], [1.735, 9.546, 19.178], [0.548, 9.52, 14.062], [10.195, 8.098, 14.788], [8.714, 8.714, 15.544], [7.176, 4.221, 17.042], [1.584, 5.562, 13.834], [9.272, 2.419, 14.272], [2.177, 7.469, 11.744], [10.495, 10.002, 17.364], [5.232, 1.77, 19.366], [9.975, 7.128, 11.081], [1.198, 2.996, 15.585], [3.523, 3.508, 13.775]]}, "structure_after_r2SCAN": {"cell_angstrom": [10.5, 10.5, 28.0], "elements": "O O O O O O Si O O O O O Si Si O O Si O O Si O O Si Si O O O Si O Si Si O O O O O Si O O O Si O O Si Si Si O Si Si Si Si Si O O Si Si O O O O O Si O O Si O O O O O O O Hf O Hf Hf O Hf Hf Hf O Hf O O O O O O O Hf Hf O Hf Hf O O O O Hf O O O Hf O O O O Hf O O O O O Hf O O O Hf Hf Hf O Hf O O O Hf Hf O O O O O O O O O O Hf Hf O O O Hf O Ca Al Al O O Al O O Al O O Ca Al O O O O Al O", "tags": "1101110100001111010000111111010101100110101000101111100111111001100000012111212122221221212121112122112121121112211121111222212211221222212111221111111111111111111", "positions_angstrom": [[7.005, 2.952, 11.47], [6.994, 9.638, 17.014], [5.738, 10.232, 6.123], [5.4, 2.573, 15.265], [6.379, 7.416, 14.278], [2.443, 1.913, 12.021], [6.43, 6.566, 7.352], [8.364, 5.258, 11.845], [1.25, 0.537, 7.236], [0.655, 1.933, 5.116], [3.642, 8.702, 6.561], [6.142, 5.999, 8.873], [3.249, 2.046, 13.487], [5.329, 7.396, 9.689], [10.036, 1.359, 8.904], [4.039, 9.038, 12.904], [0.728, 7.141, 7.752], [1.893, 1.816, 9.608], [9.621, 7.134, 5.206], [8.644, 1.46, 8.091], [10.139, 5.967, 7.51], [3.02, 0.403, 5.443], [5.448, 6.162, 13.976], [10.462, 10.37, 12.747], [5.598, 9.086, 9.607], [7.707, 0.33, 10.748], [6.02, 5.097, 12.888], [1.038, 6.728, 10.817], [0.461, 9.756, 5.011], [3.726, 7.62, 12.244], [0.999, 1.764, 8.273], [3.918, 6.53, 13.436], [2.16, 6.698, 7.1], [1.187, 7.217, 9.283], [5.454, 1.279, 10.003], [4.944, 6.432, 6.637], [1.363, 0.512, 5.62], [7.693, 2.357, 9.056], [7.6, 7.901, 11.482], [7.773, 0.113, 7.865], [4.68, 10.461, 9.474], [8.379, 9.39, 5.694], [7.872, 3.482, 13.857], [7.14, 9.61, 6.751], [4.124, 10.233, 6.501], [3.674, 7.267, 7.272], [4.444, 0.99, 13.295], [10.28, 2.947, 6.101], [8.813, 6.864, 12.064], [7.67, 9.542, 11.784], [2.195, 0.776, 10.882], [6.963, 1.74, 10.385], [1.193, 5.206, 11.309], [0.056, 8.493, 7.157], [9.87, 8.713, 5.704], [5.101, 10.054, 13.601], [0.922, 10.448, 11.391], [9.135, 9.555, 12.386], [2.262, 1.719, 14.728], [9.453, 6.968, 13.529], [9.949, 1.423, 12.907], [9.252, 5.818, 6.154], [8.962, 2.128, 6.639], [4.874, 7.125, 11.194], [7.29, 4.202, 12.504], [9.746, 4.379, 5.51], [3.961, 7.389, 8.867], [6.796, 8.162, 7.415], [7.65, 5.815, 6.559], [4.055, 0.388, 7.994], [0.745, 3.134, 7.416], [3.374, 10.293, 10.43], [5.252, 6.757, 21.286], [0.216, 3.561, 14.111], [5.106, 0.314, 17.118], [8.711, 5.695, 17.603], [5.251, 2.873, 22.76], [6.952, 8.391, 18.722], [3.502, 4.169, 22.39], [1.834, 0.471, 17.529], [1.752, 2.874, 22.762], [7.003, 9.42, 22.387], [10.502, 0.39, 21.001], [7.002, 2.92, 20.805], [10.231, 7.107, 17.386], [5.254, 8.125, 22.758], [5.252, 0.066, 22.812], [3.534, 1.622, 17.287], [3.5, 2.918, 20.805], [1.508, 5.985, 17.066], [3.502, 9.42, 22.387], [8.671, 9.534, 18.874], [7.0, 4.169, 22.39], [0.127, 3.236, 18.593], [5.275, 7.06, 19.116], [1.865, 4.322, 18.562], [3.502, 0.392, 20.998], [6.82, 1.65, 17.222], [8.75, 6.756, 21.288], [10.505, 8.17, 20.801], [1.686, 7.073, 19.025], [0.656, 2.158, 16.856], [10.502, 9.417, 22.389], [1.727, 1.787, 19.158], [3.503, 5.642, 21.0], [2.259, 4.488, 15.661], [4.189, 4.058, 17.098], [1.751, 6.756, 21.285], [8.914, 1.735, 18.811], [1.054, 7.017, 15.292], [8.599, 1.776, 15.561], [8.752, 8.124, 22.758], [8.751, 0.066, 22.817], [6.993, 3.064, 18.736], [5.506, 4.415, 19.043], [3.511, 6.758, 17.248], [10.503, 2.917, 20.808], [8.67, 0.366, 17.238], [10.495, 8.542, 18.741], [3.59, 3.08, 18.71], [10.332, 4.629, 17.01], [5.253, 1.506, 21.287], [3.503, 8.169, 20.803], [1.752, 5.315, 22.813], [5.251, 5.316, 22.814], [5.268, 5.708, 17.478], [1.752, 1.506, 21.289], [8.753, 2.875, 22.762], [6.962, 7.056, 17.006], [5.137, 5.376, 15.336], [8.748, 5.315, 22.816], [7.0, 5.642, 21.0], [3.331, 9.63, 17.008], [7.005, 8.17, 20.802], [1.751, 8.124, 22.756], [7.004, 0.394, 20.999], [1.753, 0.065, 22.815], [3.444, 8.312, 18.628], [10.501, 4.17, 22.391], [5.191, 9.56, 18.724], [8.773, 4.285, 19.01], [8.524, 6.97, 19.188], [8.754, 1.507, 21.29], [10.5, 5.642, 21.002], [0.483, 3.208, 11.696], [7.06, 8.439, 15.574], [7.036, 2.785, 15.735], [5.482, 9.825, 15.163], [6.492, 9.953, 12.786], [4.155, 3.844, 15.332], [1.78, 9.579, 19.013], [0.582, 9.537, 13.951], [10.229, 8.123, 14.692], [8.757, 8.813, 15.415], [7.238, 4.245, 16.88], [1.692, 5.588, 13.722], [9.321, 2.487, 14.153], [2.199, 7.521, 11.71], [10.534, 10.039, 17.203], [5.275, 1.806, 19.182], [10.016, 7.195, 11.039], [1.278, 3.034, 15.448], [3.572, 3.614, 13.612]]}, "run_times": ["melt and quench of 2 cells with the learned potential PET-MAD, 64 runs (163 atoms): 1,989 to 5,285 s each on 4 vCPUs (AMD EPYC, Intel Xeon).", "r²SCAN relaxation, 127 runs (163 atoms): 100 to 832 s each on 16 vCPUs (AMD EPYC, Intel Xeon).", "HSE06 single point, 4 runs (163 atoms): 403 to 799 s each on 16 vCPUs (AMD EPYC, Intel Xeon)."]}